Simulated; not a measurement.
{"formula": "Mg2B24C", "space_group": "P-4n2", "property": "phonon spectrum", "method": {"name": "harmonic phonons by finite displacements in r²SCAN", "program": "The DFT code for the forces and phonopy 4.13 for the interpolation, with our own scripts for the force constants and sums", "known_error": "In our tests of r²SCAN on insulators without moments, the highest optical frequency at Γ, without any longitudinal shift, was typically 1.3% from the measured one (91 crystals) and the entropy at 298 K 1.2% (62), with nine in ten within about 6 and 4%, but one soft polar mode was 30% too low."}, "notes": ["The force constants are from frozen waves at 7 distinct wavevectors, on a superlattice that is at least 20 Å across.", "The LO–TO splitting is from Born charges and ε∞ found by perturbation theory with r²SCAN.", "The sums over the modes are given whether or not the crystal survives to each temperature, and leave out anharmonicity and thermal expansion.", "An instability between the calculated wavevectors could be missed, as could a weak one to a uniform strain.", "The Debye temperature is that of a Debye spectrum with the same mean frequency, and can lie far from the usual one, which rests on the sound waves.", "The dispersion's lines are in the reciprocal axes of the conventional cell, and run from Γ up to the wave that doubles the primitive cell. A point with * is interpolated, which is least sure for the lowest branches, and can make a real mode imaginary. At ζ = 0 the longitudinal modes have their shift for that direction. Only the lowest and the highest modes are listed, and … stands for the rest.", "The remaining notes are on the crystal's structure and ground state.", "The gap in r²SCAN is typically 20 to 30% too narrow, by our tests."], "structure": {"cell": {"a": 8.947, "c": 5.077}, "sites": [["Mg", "2a", 0, 0, 0], ["Mg", "2c", 0, 0.5, 0.25], ["B", "8i", 0.0778, 0.2407, 0.9153], ["B", "8i", 0.0797, 0.3252, 0.5985], ["B", "8i", 0.0926, 0.7692, 0.0874], ["B", "8i", 0.0985, 0.6938, 0.4164], ["B", "8i", 0.116, 0.1283, 0.6245], ["B", "8i", 0.2354, 0.2514, 0.4149], ["C", "2b", 0, 0, 0.5]], "relaxed_in": "r²SCAN", "starting_structure": "a calculated one from the Materials Project"}, "values": {"has_imaginary_modes": false, "highest_frequency_cm-1": 1129, "optical_frequencies_at_gamma_cm-1": [140, 140, 161, 182, 208, 208, 262, 272, 272, 318, 324, 324, 339, 339, 374, 396, 396, 405, 405, 408, 420, 427, 429, 447, 457, 458, 458, 475, 481, 481, 496, 512, 512, 526, 534, 537, 540, 540, 542, 548, 554, 554, 556, 557, 566, 567, 567, 581, 581, 581, 596, 596, 600, 600, 602, 605, 605, 609, 609, 617, 627, 635, 635, 637, 654, 660, 660, 668, 677, 677, 679, 681, 689, 692, 693, 693, 704, 705, 705, 725, 725, 726, 726, 730, 732, 748, 748, 754, 758, 758, 762, 762, 766, 773, 775, 779, 786, 786, 788, 790, 797, 797, 797, 797, 800, 800, 809, 819, 825, 828, 828, 835, 842, 843, 843, 843, 854, 874, 874, 879, 881, 881, 883, 883, 891, 898, 900, 900, 914, 918, 918, 920, 925, 936, 939, 939, 942, 950, 950, 961, 963, 987, 987, 992, 1006, 1011, 1016, 1016, 1021, 1021, 1024, 1028, 1028, 1032, 1040, 1112, 1117, 1117, 1121], "frequencies_at_zone_boundary_cm-1": {"Z": [114, 114, 181, 181, 222, 222, 259, 259, 268, 268, 333, 333, 352, 352, 370, 370, 375, 375, 378, 378, 387, 387, 392, 392, 414, 414, 428, 428, 433, 433, 446, 446, 466, 466, 480, 480, 497, 497, 520, 520, 537, 537, 551, 551, 566, 566, 579, 579, 588, 588, 594, 594, 603, 603, 603, 603, 609, 609, 613, 613, 628, 628, 633, 633, 646, 646, 646, 646, 648, 648, 649, 649, 656, 656, 673, 673, 684, 684, 691, 691, 718, 718, 720, 720, 721, 721, 750, 750, 750, 750, 753, 753, 755, 755, 760, 760, 773, 773, 775, 775, 786, 786, 788, 788, 796, 796, 807, 807, 808, 808, 814, 814, 822, 822, 836, 836, 849, 849, 860, 860, 869, 869, 870, 870, 886, 886, 888, 888, 909, 909, 913, 913, 915, 915, 920, 920, 943, 943, 944, 944, 950, 950, 981, 981, 1000, 1000, 1003, 1003, 1004, 1004, 1007, 1007, 1020, 1020, 1020, 1020, 1022, 1022, 1127, 1127, 1129, 1129], "A": [119, 123, 179, 201, 206, 206, 281, 281, 284, 326, 326, 333, 335, 340, 340, 340, 349, 373, 379, 379, 380, 401, 413, 419, 419, 432, 432, 433, 451, 451, 456, 460, 476, 476, 478, 494, 494, 517, 525, 525, 536, 540, 540, 540, 550, 550, 562, 563, 569, 572, 572, 582, 582, 585, 589, 598, 602, 602, 602, 613, 613, 618, 627, 632, 632, 633, 635, 635, 653, 653, 655, 670, 673, 673, 684, 684, 695, 697, 699, 716, 716, 721, 729, 732, 736, 736, 741, 741, 742, 742, 754, 758, 758, 758, 759, 765, 768, 768, 773, 773, 776, 783, 784, 795, 798, 798, 804, 804, 809, 811, 816, 817, 822, 835, 840, 846, 846, 854, 854, 865, 865, 870, 880, 880, 882, 882, 889, 894, 894, 894, 901, 905, 916, 916, 921, 939, 941, 941, 942, 942, 951, 951, 982, 982, 994, 995, 997, 998, 1007, 1007, 1010, 1014, 1014, 1015, 1019, 1024, 1026, 1026, 1127, 1127, 1127, 1129], "R": [119, 119, 183, 183, 210, 210, 293, 293, 296, 296, 306, 306, 324, 324, 355, 355, 369, 369, 386, 386, 399, 399, 411, 411, 420, 420, 426, 426, 439, 439, 451, 451, 473, 473, 483, 483, 498, 498, 520, 520, 537, 537, 541, 541, 554, 554, 575, 575, 580, 580, 587, 587, 593, 593, 599, 599, 605, 605, 616, 616, 624, 624, 632, 632, 638, 638, 644, 644, 650, 650, 656, 656, 666, 666, 675, 675, 696, 696, 702, 702, 710, 710, 714, 714, 734, 734, 739, 739, 747, 747, 756, 756, 758, 758, 762, 762, 772, 772, 773, 773, 782, 782, 790, 790, 797, 797, 804, 804, 810, 810, 813, 813, 828, 828, 842, 842, 854, 854, 857, 857, 866, 866, 880, 880, 883, 883, 888, 888, 902, 902, 905, 905, 918, 918, 926, 926, 935, 935, 947, 947, 954, 954, 979, 979, 1000, 1000, 1002, 1002, 1003, 1003, 1007, 1007, 1020, 1020, 1020, 1020, 1024, 1024, 1127, 1127, 1128, 1128], "X": [129, 129, 138, 138, 173, 173, 199, 199, 216, 216, 270, 270, 302, 302, 336, 336, 354, 354, 374, 374, 390, 390, 413, 413, 432, 432, 457, 457, 478, 478, 479, 479, 495, 495, 502, 502, 519, 519, 535, 535, 542, 542, 551, 551, 555, 555, 567, 567, 578, 578, 580, 580, 588, 588, 598, 598, 600, 600, 607, 607, 613, 613, 623, 623, 628, 628, 636, 636, 650, 650, 655, 655, 682, 682, 687, 687, 695, 695, 705, 705, 712, 712, 732, 732, 734, 734, 746, 746, 747, 747, 753, 753, 762, 762, 766, 766, 777, 777, 780, 780, 781, 781, 790, 790, 792, 792, 795, 795, 810, 810, 819, 819, 827, 827, 832, 832, 847, 847, 852, 852, 869, 869, 880, 880, 890, 890, 891, 891, 895, 895, 911, 911, 915, 915, 921, 921, 931, 931, 942, 942, 949, 949, 972, 972, 982, 982, 1002, 1002, 1013, 1013, 1019, 1019, 1022, 1022, 1029, 1029, 1037, 1037, 1115, 1115, 1119, 1119], "M": [131, 131, 161, 161, 175, 175, 234, 234, 240, 240, 268, 268, 294, 294, 324, 324, 362, 362, 370, 370, 378, 378, 400, 400, 435, 435, 457, 457, 473, 473, 489, 489, 501, 501, 502, 502, 504, 504, 514, 514, 540, 540, 548, 548, 557, 557, 571, 571, 579, 579, 583, 583, 586, 586, 592, 592, 593, 593, 615, 615, 621, 621, 627, 627, 634, 634, 642, 642, 643, 643, 648, 648, 677, 677, 683, 683, 706, 706, 709, 709, 718, 718, 735, 735, 738, 738, 739, 739, 753, 753, 755, 755, 760, 760, 770, 770, 773, 773, 778, 778, 779, 779, 786, 786, 789, 789, 804, 804, 809, 809, 812, 812, 829, 829, 840, 840, 843, 843, 845, 845, 869, 869, 878, 878, 881, 881, 893, 893, 900, 900, 915, 915, 919, 919, 922, 922, 929, 929, 934, 934, 946, 946, 978, 978, 983, 983, 1003, 1003, 1010, 1010, 1019, 1019, 1022, 1022, 1030, 1030, 1034, 1034, 1116, 1116, 1118, 1118]}, "dispersion_cm-1": {"(ζ, 0, 0)": {"ζ = 0": [0, 0, 0, 140, 152, 161, 182, 208, 208, 262, 272, 273, 318, 324, 324, 339, 339, "…", 1032, 1040, 1112, 1117, 1117, 1121], "ζ = 1/4*": [76, 79, 126, 140, 152, 165, 185, 200, 212, 249, 250, 284, 313, 315, 331, "…", 1039, 1113, 1116, 1118, 1121], "ζ = 1/2": [129, 129, 138, 138, 173, 173, 199, 199, 216, 216, 270, 270, 302, 302, 336, 336, 354, 354, 374, 374, 390, 390, 413, 413, 432, 432, 457, 457, 478, 478, "…", 1023, 1023, 1029, 1029, 1037, 1037, 1115, 1115, 1119, 1119]}, "(ζ, ζ, 0)": {"ζ = 0": [0, 0, 0, 140, 152, 161, 182, 208, 208, 262, 272, 273, 318, 324, 324, 339, 339, "…", 1032, 1040, 1112, 1117, 1117, 1121], "ζ = 1/4*": [104, 112, 142, 152, 159, 171, 194, 202, 217, 254, 261, 263, 286, 311, 332, "…", 1038, 1113, 1117, 1117, 1120], "ζ = 1/2": [131, 131, 161, 161, 175, 175, 234, 234, 240, 240, 268, 268, 294, 294, 324, 324, 362, 362, 370, 370, 378, 378, 400, 400, 435, 435, 457, 457, 473, 473, "…", 1022, 1022, 1030, 1030, 1034, 1034, 1116, 1116, 1118, 1118]}, "(0, 0, ζ)": {"ζ = 0": [0, 0, 0, 140, 140, 167, 182, 208, 225, 262, 272, 272, 322, 324, 324, 339, 339, 374, 396, 396, 405, 405, 408, "…", 1033, 1040, 1112, 1117, 1117, 1121], "ζ = 1/4*": [111, 111, 163, 163, 173, 180, 204, 212, 255, 303, 306, 306, 323, 323, 333, 350, 351, 351, 379, 379, 383, "…", 1027, 1031, 1120, 1122, 1122, 1126], "ζ = 1/2": [114, 114, 181, 181, 222, 222, 259, 259, 268, 268, 333, 333, 352, 352, 370, 370, 375, 375, 378, 378, 387, 387, 392, 392, 414, 414, 428, 428, 433, 433, "…", 1007, 1007, 1020, 1020, 1020, 1020, 1022, 1022, 1127, 1127, 1129, 1129]}}, "density_of_states": {"bin_width_cm-1": 100, "percent_of_modes": [0, 3, 3, 7, 9, 12, 14, 17, 14, 11, 7, 2]}, "mean_frequency_cm-1": 686, "mean_frequency_by_element_cm-1": {"Mg": 316, "B": 716, "C": 718}, "debye_temperature_of_the_mean_frequency_K": 1317, "widest_gap_cm-1": 72, "branch_groups": [{"branches": 142, "range_cm-1": [0, 955], "kinetic_energy_percent": {"B": 88}}, {"branches": 16, "range_cm-1": [961, 1040], "kinetic_energy_percent": {"B": 97}}, {"branches": 4, "range_cm-1": [1112, 1129], "kinetic_energy_percent": {"B": 100}}], "zero_point_energy_meV_per_atom": 127.6, "vibrational_free_energy_meV_per_atom": {"50 K": 128, "100 K": 127, "200 K": 126, "298 K": 121, "600 K": 84, "1000 K": -12}, "vibrational_entropy_J_per_K_mol_atoms": {"50 K": 0.1, "100 K": 0.6, "200 K": 2.9, "298 K": 6.3, "600 K": 17.4, "1000 K": 28.4}, "isochoric_heat_capacity_J_per_K_mol_atoms": {"50 K": 0.3, "100 K": 1.4, "200 K": 6.1, "298 K": 11.3, "600 K": 19.7, "1000 K": 22.8}, "isochoric_specific_heat_at_298_K_J_per_g_K": 0.954, "mean_on_site_force_constant_N_per_m": {"Mg": 192, "B": 355, "C": 392}, "rms_displacement_along_one_axis_at_298_K_Å": {"Mg": 0.084, "B": 0.057, "C": 0.053}, "rms_displacement_along_one_axis_at_0_K_Å": {"Mg": 0.054, "B": 0.05, "C": 0.047}, "rms_displacement_by_axis_at_298_K_Å": {"Mg": {"c": 0.091, "perpendicular to c": 0.08}, "B": {"c": 0.057, "perpendicular to c": 0.056}, "C": {"c": 0.056, "perpendicular to c": 0.051}}}, "ground_state": {"method": "r²SCAN", "program": "dft", "energy_above_hull_meV_per_atom": 0, "magnetic_order": "none"}, "notes_on_the_results": {"notes": ["The optical frequencies at Γ are without the shift of the longitudinal modes, which takes none above the highest.", "The zone's boundary is listed only where a wave doubles the cell. The softest mode there has 88% of its kinetic energy on Mg and 12% on B, and moves the atoms mostly perpendicular to c. Mg moves furthest."]}, "run_times": {"this_property": ["r²SCAN single point, 147 runs: from 16 s (54 atoms, 64 k-points) to 89 s (108 atoms, 32 k-points) on 16 vCPUs (AMD EPYC), summing to 1.8 h.", "r²SCAN single point, 123 runs: from 31 s (108 atoms, 32 k-points) to 2.4 min (216 atoms, 16 k-points) on 16 vCPUs (AMD EPYC), summing to 2.7 h.", "r²SCAN DFPT permittivity and Born charges with their ground state (54 atoms, 54 k-points, further k-points of its own for the field's response): 35 s on 16 vCPUs (AMD EPYC).", "phonopy, phonon spectrum and thermal properties from given force constants (54 atoms): 11 s on 4 vCPUs (AMD EPYC).", "phonopy, phonon density of states from given force constants (54 atoms): 5 s on 4 vCPUs (AMD EPYC).", "phonopy, phonon dispersion from given force constants (54 atoms): 3 s on 4 vCPUs (AMD EPYC).", "Together these used 72 vCPU-hours."]}}